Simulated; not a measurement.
{"formula": "ZrS2", "space_group": "P-3m1", "property": "point defect", "of": {"defect": "N on S's site"}, "method": {"name": "r²SCAN+rVV10 supercell at one k-point, searched from several starting structures in PBEsol, corrected for its size, and set against HSE06's band edges", "program": "VASP 6.6.1, with our DFT code for the band edges and the permittivity, and pydefect 0.10.1 for the correction", "known_error": "Twenty-four acceptors' levels were 0.26 eV from measured ones on average, and mostly too deep; formation energies were 0.5 eV off for Schottky and Frenkel pairs, nearly all in halides, and a like calculation of neutral oxygen vacancies was 0.8 eV off."}, "notes": ["Charges from +1 to −1 were calculated, in a supercell of 54 atoms whose images lie 11.0 Å apart. There, at one mean-value k-point, away from Γ, VASP relaxed ten defect structures with PBEsol, and then, with r²SCAN+rVV10, the best at each charge that the defect held. A relaxation stops, often at its first step in the second functional, once it is predicted to gain under 4 meV more in the first or 8 meV in the second, and that gain is counted. One that runs out of steps may have up to 50 meV left. The size correction (after Kumagai and Oba) uses a static permittivity of 6 to 43 by axis.", "N₂ is taken as no richer than at 1000 K and 1 bar, and all else is at 0 K.", "Only the nearest neighbours are listed, so longer bonds may be left out.", "The remaining notes are on the crystal's structure and ground state.", "A crystal with this formula and space group has been made, but this one began from another, predicted structure, and needn't have the same arrangement of atoms.", "The gap in r²SCAN+rVV10 is typically 20 to 30% too narrow, by our tests."], "values": {"host_band_gap_eV": 1.68, "stable_charges": [0, -1], "transition_levels": [{"charges": "0/-1", "above_valence_band_eV": 0.02, "below_conduction_band_eV": 1.65, "kind": "shallow acceptor"}], "formation_energy_with_fermi_level_at_valence_band_top_eV": {"+1": 2.2, "0": 2.08, "-1": 2.1}, "formation_energy_with_fermi_level_in_mid_gap_eV": 1.26, "growth_for_these_energies": {"favours_the_defect": "most", "chemical_potentials_from_elements_at_0_K_eV": {"N": -1.03, "S": -0.88}, "in_equilibrium_with": ["N₂ gas at 1000 K and 1 bar", "solid Zr₂N₂S from the Materials Project"]}}, "structure": {"cell": {"a": 3.674, "c": 5.862}, "sites": [["Zr", "1a", 0, 0, 0], ["S", "2d", "1/3", "2/3", 0.2461]], "relaxed_in": "r²SCAN+rVV10", "starting_structure": "a guess, made by putting other elements into another crystal's structure, and relaxing or resizing it with learned potentials"}, "ground_state": {"method": "r²SCAN+rVV10", "program": "our DFT code", "energy_above_hull_meV_per_atom": 0, "magnetic_order": "none"}, "notes_on_the_results": {"notes": ["Aligned by the mean electrostatic potential, HSE06's valence-band top lies 0.31 eV below r²SCAN+rVV10's, and its conduction-band bottom 0.20 eV above r²SCAN+rVV10's, whose gap is 1.17 eV with the supercell's settings. Unless it is said below, a deep level stays put while those edges move, so its depth changes by that edge's shift.", "The level (0/−1) is shallow: no deeper state of its hole was found by a search that began in PBEsol, and a hydrogen-like model with a calculated band mass of 0.81 free-electron masses binds it by roughly 0.023 eV. No positive state was found to be stable in the gap (though the crossing (+1/−1) lies only 0.05 eV inside the valence band).", "At a charge of −1, it has 3 Zr at 2.06 Å, where S had 3 Zr at 2.57 Å, and lies 0.7 Å off the site.", "At a charge of +1 it or the atoms near it can rearrange, but the best such structure that was found misses being stable by 0.12 eV where it comes nearest: it has 1 S at 1.84 Å and 3 Zr at 2.11 to 2.50 Å, where S had 3 Zr at 2.57 Å, and lies 1.5 Å off the site.", "The remaining notes are on the crystal's structure and ground state.", "The crystal's relaxation began in space group P-3m1 with 9 atoms in the primitive cell, and ended within 0.03 Å of a smaller cell in that group."]}, "run_times": {"this_property": ["Our DFT code, r²SCAN single point, 2 runs (3 atoms): 3 s (144 k-points) and 4 s (700 k-points) on 4 vCPUs (AMD EPYC).", "Our DFT code, r²SCAN single point with band energies, 2 runs (3 atoms, 144 k-points): 4 s (bands at 41 k-points) and 6 s (bands at 127 k-points) on 4 vCPUs (AMD EPYC).", "Our DFT code, HSE06 single point with band energies (3 atoms, 288 k-points, bands at 3 k-points): 15 s on 16 vCPUs (Intel Xeon).", "Our DFT code, r²SCAN single point with band energies (3 atoms, 288 k-points, bands at 4 k-points): 4 s on 4 vCPUs (Intel Xeon).", "Our DFT code, r²SCAN DFPT Γ-point phonons, permittivity and Born charges with their ground state (3 atoms, 288 k-points, further k-points of its own for the field's response): 17 s on 4 vCPUs (Intel Xeon).", "pydefect, finite-size charge corrections, 15 runs: 2 to 3 s each on 4 vCPUs (Intel Xeon), summing to 33 s.", "Its runs, timed or not, include those on the perfect crystal, and any on an element, but not those behind its hull of competing phases."]}}